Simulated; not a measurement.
{"formula": "LaHI2", "space_group": "R3m", "property": "refractive index and optical absorption", "method": {"name": "r²SCAN+rVV10 by independent particles, moved to HSE06's gap, without excitons, local fields, phonons or spin–orbit coupling", "program": "dft", "known_error": "In our tests on 54 crystals with direct gaps over 1.2 eV, it missed the refractive index measured below the gap by 3% on average, while Abbe numbers were about a quarter too high, and absorption near the edge was often only half the measured."}, "notes": ["Local fields would lower the index and the absorption most for light polarised perpendicular to its layers. In our tests on four layered semiconductors, that index less the one within the layers was 0.2 to 0.6 too high, so a large birefringence may be half the real one, and a small one many times too small or of the wrong sign. If p, d or f levels of I form a band edge, spin–orbit coupling mixes them, which can brighten a weak or forbidden transition, though not one that parity forbids. r²SCAN+rVV10 misplaces the f levels of La, so the transitions from or to them are unreliable.", "The onsets rest on HSE06's gap, which is too narrow in such halides, and leave out excitons, which lower a real edge and so take back part of that error. In our tests on five, that gap lay from 1.5 eV under the measured edge of absorption to 0.3 above it.", "Coordinates of k are in the reciprocal axes of the conventional cell.", "The remaining notes are on the crystal's structure and ground state.", "The gap of a halide in r²SCAN+rVV10 is typically 25 to 35% too narrow, by our tests.", "With spin–orbit coupling a gap in r²SCAN+rVV10 is usually too narrow, so it needn't be nearer the real one than the gap without."], "caution": "Some of these results are doubtful; see the notes after them.", "structure": {"cell": {"a": 4.214, "c": 23.373}, "sites": [["La", "3a", 0, 0, 0], ["H", "3a", 0, 0, 0.3333], ["I", "3a", 0, 0, 0.5733], ["I", "3a", 0, 0, 0.76]], "relaxed_in": "r²SCAN+rVV10", "starting_structure": "a calculated one from the Open Quantum Materials Database"}, "values": {"refractive_index_at_long_wavelengths": 2.23, "electronic_permittivity": 4.96, "refractive_index_at_589_nm": 2.32, "refractive_index_at_589_nm_by_polarisation": {"across c": 2.33, "along c": 2.31}, "birefringence_at_long_wavelengths": 0.012, "birefringence_at_589_nm": 0.018, "abbe_number": 18, "onset_of_direct_absorption_at_1_per_μm_eV": 4.08, "onset_above_band_gap_eV": 0.07, "onset_of_direct_absorption_at_10_per_μm_eV": 4.4, "direct_absorption_at_589_nm_per_μm": 0, "efficiency_of_an_ideal_solar_cell_0.5_μm_thick_by_direct_absorption_percent": 0.0}, "ground_state": {"method": "r²SCAN+rVV10", "program": "dft", "energy_above_hull_meV_per_atom": 0, "magnetic_order": "none"}, "notes_on_the_results": {"notes": ["Every transition is moved up by 0.60 eV, which makes the least direct gap 4.01 eV, as in HSE06. That is also its band gap.", "The transition across r²SCAN+rVV10's least direct gap, at the zone-boundary point k = (0, 0, 1.5), is forbidden or nearly so: its Kane energy 2|p|²/m is under 0.01 eV. The first transition at that point whose mean Kane energy is 1 eV or more lies 0.42 eV higher.", "The polarisations' onsets lie close together: their spread, from where one reaches 1 per μm to where all do, is 0.03 eV.", "Up to 11 eV, the mean ε₂, smoothed by 0.1 eV, has peaks of 7.9 at 4.9 eV, 11 at 6.5 eV and 4.3 at 9.8 eV.", "Spin–orbit coupling, which is left out, narrows the least direct gap by 0.16 eV, and may move the onsets by as much."]}, "run_times": {"this_property": ["HSE06 single point with band energies, 2 runs (4 atoms, 49 k-points): 4 s (bands at 1 k-point) and 13 s (bands at 4 k-points) on 16 vCPUs.", "r²SCAN+rVV10 single point with independent-particle optics (4 atoms, 196 k-points, 57 bands, k·p interpolation between the k-points): 50 s on 4 vCPUs (Intel Xeon).", "r²SCAN+rVV10 single point with independent-particle optics (4 atoms, 196 k-points, 1 k-point for the optics, 22 empty bands): 29 s on 4 vCPUs (Intel Xeon).", "Together these used 9.8 vCPU-minutes."]}}